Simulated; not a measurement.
{"formula": "PbIrBr6", "space_group": "C2/m", "property": "optical response and colour of a metal", "method": {"name": "r²SCAN+rVV10", "program": "dft", "known_error": "In our tests on 21 metals, its reflectance near 633 nm missed the measured one by 4 percentage points in the median, but by 19 to 28 in copper, TiN and AuAl₂, and in an earlier test by 38 in VN."}, "notes": ["The spectrum is that of independent particles, without local fields or spin–orbit coupling. The free electrons' damping isn't calculated, but taken as 0.1 eV. The transitions between bands are smeared by 0.1 eV, and their lifetimes, which would smooth peaks and dips, are left out.", "A reflectance is a flat surface's at normal incidence, and the colour is that of its mirror reflection in daylight. They and ε are means over polarisations. The film is free-standing and has that mean ε, and the sunlight is AM1.5G. The sphere is far smaller than the wavelength, and a value for a range is a mean over photon energy.", "Local fields would change ε most for light polarised perpendicular to its chains.", "The lowest plasmon is taken as the first energy at which ε₁ rises through zero with an ε₂ under 2, or under 5 if that zero is sharp. The strongest peak of energy loss can lie far higher."], "caution": "The crystal's structure or ground state is in some doubt; see the notes after the results.", "values": {"unscreened_plasma_energy_of_free_electrons_eV": 1.4, "least_unscreened_plasma_energy_over_polarisations_eV": 0.59, "polarisation_of_plasmon_and_onset": "in the direction in which the crystal conducts best", "lowest_plasmon_eV": 0.91, "interband_onset_eV": null, "width_of_clear_window_above_plasmon_eV": 0.05, "reflectance_percent": {"450 nm": 19, "550 nm": 17, "633 nm": 15, "650 nm": 15}, "permittivity_at_633_nm": {"ε1": 5.2, "ε2": 0.68}, "interband_ε2": {"0.5 eV": 6.8, "0.75 eV": 0.25, "1 eV": 1.2, "1.25 eV": 1.5, "1.5 eV": 1.1, "2 eV": 0.71, "3 eV": 2.1, "5 eV": 8.0}, "colour_CIELAB": {"L*": 48, "a*": -2, "b*": -3, "C*": 4}, "sunlight_absorbed_by_an_opaque_piece_percent": 82, "daylight_through_a_10_nm_film_percent": 84, "width_of_hyperbolic_range_eV": 0.29, "absorption_of_a_small_sphere_in_water_um2_per_um3": {"400 to 700 nm": 3.8, "700 to 1350 nm": 3.6}, "mean_interband_ε2_from_800_to_2500_nm": 1.4}, "structure": {"cell": {"a": 8.286, "b": 9.689, "c": 7.316, "beta": 116.34}, "sites": [["Pb", "2a", 0, 0, 0], ["Ir", "2c", 0, 0, 0.5], ["Br", "4i", 0.2724, 0, 0.4423], ["Br", "8j", 0.1309, 0.1801, 0.7664]], "relaxed_in": "r²SCAN+rVV10", "starting_structure": "a calculated one from the Alexandria database"}, "ground_state": {"method": "r²SCAN+rVV10", "program": "dft", "energy_above_hull_meV_per_atom": 80, "magnetic_order": "none"}, "notes_on_the_results": {"notes": ["The free electrons' plasma energy is 1.40 eV (2.1 at 4° from c, 1.0 along b and 0.6 nearly perpendicular to the bc plane). The plasmon is given for light polarised in the direction in which the crystal conducts best. With the transitions between bands, the lowest plasmon lies at 0.91 eV, where that polarisation's ε₁ rises through zero and ε₂, with the free electrons' part, is 1.3.", "Up to 8 eV, the mean ε₂ of the transitions between bands has local peaks of 1.5 at 1.2 eV, 5.2 at 4.0 eV and 8.9 at 5.2 eV. For light polarised in the direction in which the crystal conducts best, the ε₂ of the transitions between bands is already over 1 at 0.3 eV, the lowest energy that is looked at, so no onset is given. But it falls under 1 higher up. Counting only energies below 5 eV, it stays there longest from 1.87 eV, and that stretch ends at 2.47 eV. It stays under 1 from the plasmon up to 0.96 eV, which is a clear window of 0.05 eV, less than the transitions are smeared by.", "At 633 nm, depending on the polarisation, the reflectance runs from 12 to 18%, a contrast of 5 points by the unrounded values.", "Between 0.5 and 5 eV, a small sphere of it in water absorbs with its most prominent peak at 0.79 eV, where its cross-section for each volume is 25 μm² per μm³ and ε is −3.5 + 1.2i for the polarisation that absorbs most. The sphere's plasmon needs ε₁ near −3.5 and a small ε₂.", "From 0.58 eV to 0.87 eV the crystal is hyperbolic: ε₁ is negative for one polarisation and positive for another, and in both larger in size than ε₂. The loss matters least at 0.72 eV, where ε is −6.3 + 1.7i at 18° from c and 3.3 + 0.34i at 44° from a. Its lower end is set by the positive ε₁, and just beyond it ε is 1.3 + 1.5i at 47° from a. Its upper end is set by the negative ε₁, and just beyond it ε is −0.88 + 1.1i at 17° from c.", "The remaining notes are on the crystal's structure and ground state.", "In our runs, under 1% of the halogen-rich crystals that began from a measured structure were metals without moments. So the real crystal may distort, split its valences or take moments, and have a gap, though HSE06 seldom opened one in such a metal's own structure."]}, "run_times": {"this_property": ["r²SCAN+rVV10 single point with independent-particle optics (8 atoms, 294 k-points, 113 bands, k·p interpolation between the k-points): 34 s on 16 vCPUs (Intel Xeon)."]}}